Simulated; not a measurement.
{"formula": "SiC", "space_group": "R3m", "property": "lattice thermal conductivity", "of": {"temperature_K": 600}, "method": {"name": "the phonons' Boltzmann equation with three-phonon, four-phonon and isotope scattering, and wave-like tunnelling between branches, on forces from r²SCAN", "program": "Our DFT code, phono3py 4.13 and FourPhonon 1.3, with our own scripts for the force constants", "known_error": "In our test of r²SCAN near 300 K on 44 crystals that are bonded in three dimensions, it lay typically 13% above single crystals' measured values and 50% above polycrystals', and one in ten was off by a factor of 2."}, "notes": ["The conductivity is a mean over directions, for the perfect lattice as it is at 0 K, whether or not that survives to this temperature.", "The force constants were fitted to the forces in 78 randomly displaced supercells, with Born charges found by perturbation theory in our DFT code with r²SCAN.", "The strongest bonds set the cubic forces' share, which says little of a loosely held atom.", "The carriers' medians are weighted by the heat that each mode carries, and that of the free path needn't be the product of the other two. These medians follow whichever modes still carry the heat, so more scattering can raise them.", "Branches are counted from the lowest at each wavevector.", "The phonons' mesh has 363 wavevectors, and a listed mode's share of the heat is that of all its equivalent wavevectors together. The modes nearest Γ also stand for the longer waves that the mesh misses, so their shares, and those of the lowest frequencies, depend on the mesh.", "Tunnelling between branches is in the conductivity, and is left out of the shares of the heat and of the medians.", "The grains' walls are taken to scatter every phonon. The values by axis within one grain include tunnelling.", "An element's sites are numbered in the order in which the structure lists them.", "Wavevectors q are in the reciprocal axes of the conventional cell.", "The remaining notes are on the crystal's structure and ground state.", "The gap in r²SCAN is typically 20 to 30% too narrow, by our tests."], "caution": "The crystal's structure or ground state is in some doubt; see the notes after the results.", "values": {"conductivity_W_per_m_K": 130, "conductivity_by_axis_W_per_m_K": {"a": 140, "b": 140, "c": 110}, "isotopically_pure_conductivity_W_per_m_K": 140, "conductivity_in_100_nm_grains_W_per_m_K": 60, "conductivity_by_axis_within_one_100_nm_grain_W_per_m_K": {"a": 68, "b": 68, "c": 45}, "frequency_below_which_heat_is_carried_in_100_nm_grains_cm-1": {"50%": 293, "90%": 472}, "percent_of_heat_by_the_lowest_three_branches_in_100_nm_grains": 21, "lattice_thermal_diffusivity_mm2_per_s": 40, "isochoric_heat_capacity_MJ_per_m3_K": 3.33, "heat_carriers": {"median_free_path_nm": 120, "median_speed_km_per_s": 6.8, "median_lifetime_ps": 16, "percent_of_heat_capacity_that_carries_half_the_heat": 2.0}, "frequency_below_which_heat_is_carried_cm-1": {"50%": 207, "90%": 400}, "percent_of_heat_by_frequency_cm-1": {"0 to 50": 4, "50 to 100": 10, "100 to 150": 13, "150 to 200": 21, "200 to 250": 9, "250 to 300": 16, "300 to 350": 10, "350 to 400": 7, "400 to 450": 4, "450 to 500": 2, "over 500": 4}, "percent_of_heat_by_branch": {"1": 13, "2": 12, "3": 7, "4": 7, "5": 15, "6": 5, "7 to 54": 41}, "modes_that_carry_the_most_heat": [{"branch": 5, "at": "q = (1/11, 0, 0)", "equivalent_wavevectors": 6, "frequency_cm-1": 144, "speed_km_per_s": 12, "lifetime_ps": 51, "percent_of_heat": 4.8}, {"branch": 5, "at": "q = (0, 1/11, 1)", "equivalent_wavevectors": 6, "frequency_cm-1": 151, "speed_km_per_s": 12, "lifetime_ps": 47, "percent_of_heat": 3.6}, {"branch": 5, "at": "q = (1/11, 0, 1)", "equivalent_wavevectors": 6, "frequency_cm-1": 154, "speed_km_per_s": 12, "lifetime_ps": 42, "percent_of_heat": 3.4}, {"branch": 1, "at": "q = (1/11, 0, 0)", "equivalent_wavevectors": 6, "frequency_cm-1": 82, "speed_km_per_s": 7.1, "lifetime_ps": 66, "percent_of_heat": 2.2}, {"branch": 2, "at": "q = (0, 0, 1)", "equivalent_wavevectors": 2, "frequency_cm-1": 36, "speed_km_per_s": 7.2, "lifetime_ps": 540, "percent_of_heat": 2.1}, {"branch": 1, "at": "q = (0, 0, 1)", "equivalent_wavevectors": 2, "frequency_cm-1": 36, "speed_km_per_s": 7.2, "lifetime_ps": 540, "percent_of_heat": 2.1}, {"branch": 1, "at": "q = (1/11, 1/11, 1)", "equivalent_wavevectors": 12, "frequency_cm-1": 145, "speed_km_per_s": 6.6, "lifetime_ps": 52, "percent_of_heat": 1.6}, {"branch": 7, "at": "q = (1/11, 0, 1)", "equivalent_wavevectors": 6, "frequency_cm-1": 177, "speed_km_per_s": 11, "lifetime_ps": 36, "percent_of_heat": 1.4}], "heat_capacity_weighted_anharmonic_linewidth_percent_of_frequency": 0.37, "cubic_forces_at_classical_thermal_displacements_percent_of_harmonic": 15, "four_phonon_percent_of_heat_carrying_phonons_scattering": 4, "tunnelling_percent_of_conductivity": 1}, "structure": {"cell": {"a": 3.078, "c": 68.004}, "sites": [["Si", "3a", 0, 0, 0], ["Si", "3a", 0, 0, 0.0741], ["Si", "3a", 0, 0, 0.1482], ["Si", "3a", 0, 0, 0.2223], ["Si", "3a", 0, 0, 0.2963], ["Si", "3a", 0, 0, 0.4445], ["Si", "3a", 0, 0, 0.5926], ["Si", "3a", 0, 0, 0.7037], ["Si", "3a", 0, 0, 0.8519], ["C", "3a", 0, 0, 0.0278], ["C", "3a", 0, 0, 0.1019], ["C", "3a", 0, 0, 0.1759], ["C", "3a", 0, 0, 0.25], ["C", "3a", 0, 0, 0.3241], ["C", "3a", 0, 0, 0.4723], ["C", "3a", 0, 0, 0.6205], ["C", "3a", 0, 0, 0.7316], ["C", "3a", 0, 0, 0.8797]], "relaxed_in": "r²SCAN", "starting_structure": "a measured one from the Crystallography Open Database"}, "ground_state": {"method": "r²SCAN", "program": "our DFT code", "energy_above_hull_meV_per_atom": 0, "magnetic_order": "none"}, "notes_on_the_results": {"notes": ["The conductivity would be 4% higher without four-phonon scattering, and 4% lower in the relaxation-time approximation.", "Our own correction for the longest sound waves, which phono3py's mesh samples poorly, gives 8% of the conductivity.", "By the fitted force constants, the lowest optical mode at Γ is 103 cm⁻¹, moving the atoms mostly perpendicular to c, with 71% of its kinetic energy on Si (16% on Si9 and 15% on Si1) and 29% on C; and the lowest mode of the waves that double the cell, at q = (0, 0, 3/2), is 53 cm⁻¹, moving the atoms mostly perpendicular to c, with 70% of its kinetic energy on Si (15% on Si8 and 15% on Si1) and 30% on C. A mode can be low because its atoms are heavy, so these shares needn't show which atom is held most loosely.", "A separate calculation of its harmonic spectrum, by frozen waves, found no imaginary mode at its own wavevectors.", "The remaining notes are on the crystal's structure and ground state.", "Another structure of this formula is level with the crystal within the error of its estimate. The estimate rests on a stored DFT result in VASP's r²SCAN, shifted by a fit to the scale of our DFT code's r²SCAN. Only the shift depends on a structure that a learned potential relaxed."]}, "run_times": {"this_property": ["Drawing of randomly displaced supercells: 2 s on 4 vCPUs (AMD EPYC).", "Our DFT code, r²SCAN single point, 77 runs: from 7 s (54 atoms, 9 k-points) to 77 s (72 atoms, 12 k-points) on 4 vCPUs, summing to 29 min.", "Our DFT code, r²SCAN single point, 5 runs: from 6 s to 13 s (both of those: 90 atoms, 6 k-points) on 16 vCPUs (AMD EPYC), summing to 47 s.", "Our DFT code, r²SCAN DFPT permittivity and Born charges with their ground state (18 atoms, 64 k-points, further k-points of its own for the field's response): 14 s on 16 vCPUs (AMD EPYC).", "phono3py and FourPhonon, phonon Boltzmann transport with three-phonon scattering and randomly sampled four-phonon processes, after a fit of force constants to given forces (18 atoms, 363 three-phonon q-points): 3.2 min on 16 vCPUs (Intel Xeon).", "Together these used 3.1 vCPU-hours."]}}